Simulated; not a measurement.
{"material": "amorphous Ga₂O₃ on Si", "family": "amorphous insulators on silicon, germanium and other cubic channels", "design": {"channel": "Si", "host": "Ga", "guest": null, "share": 0.4, "nitrogen": 0}, "what": "one periodic stack of amorphous Ga₂O₃ and Si(001), with two interfaces", "formula": "Ga54O97Si88", "method": "A stack is periodic, with two abrupt interfaces on Si(001), and has no native oxide, interlayer, hydrogen or fixed charge. The insulator has just enough extra anions to take the electrons of the faces' cut bonds. The insulator was melted and quenched between the faces by the learned potential PET-MAD, with every mass set to 25 u, under restraints that keep the channel whole, its back bonds free of anions, the anions apart and the film unpolarised. Then r²SCAN relaxed it for up to about eight steps at one k-point, with the channel's inner planes held, and lined up the two sides by the potentials at their atoms. The insulator's edges are medians over 6 cells of the glass alone, which PET-MAD quenched and r²SCAN relaxed. They are from PBE0 with 1/ε∞ of exact exchange, in one snapshot of PET-MAD's zero-point and 300 K vibrations. The channel's edges are HSE06's at r²SCAN's lattice, with the valence edge raised as spin–orbit coupling raises r²SCAN's. The code is our DFT code, but for the channel's lattice and spin–orbit shift and the glass's ε∞, which are VASP's.", "check_against_measurements": {"summary": "This method failed its check, against internal photoemission from one group on 12 channels and photoemission from seven groups on silicon. Between channels, a change in the insulator's conduction edge over the channel's valence edge was 0.68 eV off (root mean square), where 0.5 was allowed and predicting no change gives 0.70. A change of insulator was 0.69 eV off for electrons, against 0.64, and 0.87 for holes, against 0.92. Without silica, both were about twice as far off as predicting no change. Against internal photoemission, the conduction edges of insulators other than silica lay 0.5 eV too low on silicon, on average, and 0.5 eV too high on germanium. Barriers for holes were 0.7 eV too high on average, and Al₂O₃'s and HfO₂'s on silicon 0.9 to 2.3 eV too high. Nine of the alloy channels weren't compared, SiGe among them. The channel's gap, which the barrier for electrons subtracts, is unchecked, as are the density, the permittivity and the bonds.", "properties": {}}, "caveats": ["The potential feels no long-range field, and it sets where the ions near the interface end up, and so the interface's dipole. Melting eight pairs again in r²SCAN moved their mean barriers by up to 0.7 eV, and the standard errors leave that out.", "A stack has a gap if r²SCAN gives it over 0.3 eV at its one k-point. The others are averaged in, and the mean is unsound if they are the majority.", "By our own rule, a cell is partly crystallised if its cations' strongest Bragg peak is over half a perfect crystal's. Glassy ones have 0.15 to 0.4 of it, and some lie between.", "The hybrid's gaps of these glasses can miss those of real films by about 2 eV either way. Silica's is 9.9 eV against a measured 8.9 (Afanas'ev and Stesmans, 2000)."], "this_stack": {"electron_barrier_ev": null, "hole_barrier_ev": null, "r2scan_gap_at_one_k_point_ev": 0.05}, "mean_of_all_stacks": {"electron_barrier_ev": null, "hole_barrier_ev": null, "percent_with_a_gap": 0.0}, "partly_crystallised": false, "strongest_bragg_peak_of_the_cations": 0.159, "mean_atom_of_the_channel_faces": {"bonds_to_insulator_anions": 2.062, "bonds_to_insulator_cations": 0.0, "bonds_along_the_face": 0.0, "share_with_under_four_bonds": 0.0}, "largest_force_left_ev_angstrom": 0.359, "quench_ps": 13.8, "structure_from_learned_potential": {"lattice_angstrom": [[10.88, 0.0, 0.0], [0.0, 10.88, 0.0], [0.0, 0.0, 32.762]], "sites_fractional": [["Si", 0.0155, 0.0261, 0.4207], ["Si", 0.2209, 0.2374, 0.4119], ["Si", 0.0223, 0.5244, 0.4158], ["Si", 0.2296, 0.7355, 0.4203], ["Si", 0.5089, 0.023, 0.4068], ["Si", 0.7283, 0.2118, 0.4142], ["Si", 0.5271, 0.5238, 0.4181], ["Si", 0.7312, 0.7367, 0.416], ["Si", 0.1162, 0.3784, 0.3717], ["Si", 0.3678, 0.136, 0.3698], ["Si", 0.1237, 0.879, 0.3781], ["Si", 0.3758, 0.6275, 0.3776], ["Si", 0.6299, 0.3747, 0.3768], ["Si", 0.8752, 0.1169, 0.3729], ["Si", 0.6251, 0.8751, 0.3721], ["Si", 0.876, 0.6293, 0.3751], ["Si", 0.995, 0.2489, 0.3317], ["Si", 0.2475, 0.998, 0.3326], ["Si", 0.001, 0.7546, 0.3337], ["Si", 0.2525, 0.5014, 0.3335], ["Si", 0.5025, 0.2577, 0.332], ["Si", 0.7511, 0.9963, 0.331], ["Si", 0.4971, 0.7487, 0.3327], ["Si", 0.7531, 0.4998, 0.3336], ["Si", 0.125, 0.125, 0.2906], ["Si", 0.375, 0.375, 0.2906], ["Si", 0.125, 0.625, 0.2906], ["Si", 0.375, 0.875, 0.2906], ["Si", 0.625, 0.125, 0.2906], ["Si", 0.875, 0.375, 0.2906], ["Si", 0.625, 0.625, 0.2906], ["Si", 0.875, 0.875, 0.2906], ["Si", 0.0, 0.0, 0.2491], ["Si", 0.25, 0.25, 0.2491], ["Si", 0.0, 0.5, 0.2491], ["Si", 0.25, 0.75, 0.2491], ["Si", 0.5, 0.0, 0.2491], ["Si", 0.75, 0.25, 0.2491], ["Si", 0.5, 0.5, 0.2491], ["Si", 0.75, 0.75, 0.2491], ["Si", 0.125, 0.375, 0.2075], ["Si", 0.375, 0.125, 0.2075], ["Si", 0.125, 0.875, 0.2075], ["Si", 0.375, 0.625, 0.2075], ["Si", 0.625, 0.375, 0.2075], ["Si", 0.875, 0.125, 0.2075], ["Si", 0.625, 0.875, 0.2075], ["Si", 0.875, 0.625, 0.2075], ["Si", 0.0, 0.25, 0.166], ["Si", 0.25, 0.0, 0.166], ["Si", 0.0, 0.75, 0.166], ["Si", 0.25, 0.5, 0.166], ["Si", 0.5, 0.25, 0.166], ["Si", 0.75, 0.0, 0.166], ["Si", 0.5, 0.75, 0.166], ["Si", 0.75, 0.5, 0.166], ["Si", 0.125, 0.125, 0.1245], ["Si", 0.375, 0.375, 0.1245], ["Si", 0.125, 0.625, 0.1245], ["Si", 0.375, 0.875, 0.1245], ["Si", 0.625, 0.125, 0.1245], ["Si", 0.875, 0.375, 0.1245], ["Si", 0.625, 0.625, 0.1245], ["Si", 0.875, 0.875, 0.1245], ["Si", 0.0034, 0.0003, 0.0807], ["Si", 0.255, 0.246, 0.0822], ["Si", 0.0054, 0.4926, 0.083], ["Si", 0.2578, 0.7452, 0.0823], ["Si", 0.5103, 0.992, 0.0828], ["Si", 0.752, 0.2521, 0.0812], ["Si", 0.5042, 0.4951, 0.0808], ["Si", 0.7556, 0.7489, 0.0828], ["Si", 0.1353, 0.3731, 0.0401], ["Si", 0.3871, 0.1201, 0.0428], ["Si", 0.1375, 0.8749, 0.0406], ["Si", 0.3889, 0.6261, 0.0387], ["Si", 0.6353, 0.3788, 0.0363], ["Si", 0.8853, 0.1357, 0.039], ["Si", 0.6406, 0.8732, 0.0383], ["Si", 0.8819, 0.6213, 0.0433], ["Si", 0.0234, 0.2463, 0.9944], ["Si", 0.3045, 0.961, 0.0022], ["Si", 0.0255, 0.7278, 0.0038], ["Si", 0.2362, 0.5243, 0.9995], ["Si", 0.5246, 0.2258, 0.9995], ["Si", 0.7423, 0.0301, 0.9982], ["Si", 0.5272, 0.7424, 0.9936], ["Si", 0.7457, 0.5333, 0.9947], ["O", 0.5388, 0.0132, 0.9078], ["O", 0.238, 0.7146, 0.7378], ["O", 0.276, 0.1651, 0.8953], ["O", 0.5793, 0.5455, 0.7436], ["O", 0.6106, 0.808, 0.6351], ["O", 0.8041, 0.9219, 0.682], ["O", 0.5296, 0.8105, 0.7142], ["O", 0.9792, 0.3203, 0.9548], ["O", 0.7974, 0.0024, 0.9507], ["O", 0.9598, 0.9902, 0.466], ["Ga", 0.1742, 0.571, 0.7609], ["Ga", 0.9342, 0.8341, 0.8441], ["O", 0.7333, 0.9858, 0.5921], ["O", 0.3605, 0.8915, 0.8683], ["Ga", 0.9585, 0.3609, 0.7522], ["Ga", 0.1749, 0.1989, 0.8496], ["O", 0.6453, 0.2908, 0.6595], ["O", 0.56, 0.0675, 0.6919], ["Ga", 0.9593, 0.678, 0.5696], ["Ga", 0.2767, 0.3533, 0.7351], ["Ga", 0.9787, 0.4145, 0.5084], ["O", 0.8545, 0.4349, 0.6326], ["O", 0.2722, 0.7373, 0.9194], ["O", 0.2237, 0.4258, 0.6037], ["O", 0.7525, 0.764, 0.7634], ["O", 0.4456, 0.7345, 0.7911], ["O", 0.7451, 0.3023, 0.8124], ["O", 0.8808, 0.2599, 0.7133], ["Ga", 0.8934, 0.7755, 0.679], ["O", 0.5389, 0.4532, 0.816], ["O", 0.9155, 0.9491, 0.8021], ["Ga", 0.8911, 0.6508, 0.7731], ["Ga", 0.5193, 0.4971, 0.6072], ["O", 0.2066, 0.1979, 0.6617], ["Ga", 0.8447, 0.8966, 0.4949], ["Ga", 0.9989, 0.5755, 0.8504], ["O", 0.0882, 0.7677, 0.8473], ["O", 0.2799, 0.4764, 0.9552], ["O", 0.2232, 0.0392, 0.5094], ["Ga", 0.8042, 0.4081, 0.5749], ["O", 0.6338, 0.6286, 0.9912], ["O", 0.0394, 0.0416, 0.7267], ["O", 0.4865, 0.4768, 0.4629], ["O", 0.4039, 0.8522, 0.9974], ["O", 0.7853, 0.7919, 0.4576], ["O", 0.8059, 0.232, 0.4554], ["Ga", 0.8765, 0.0751, 0.7043], ["Ga", 0.0255, 0.0754, 0.7854], ["O", 0.981, 0.2414, 0.7926], ["O", 0.6122, 0.3145, 0.7377], ["Ga", 0.3784, 0.8313, 0.7438], ["O", 0.8542, 0.7078, 0.6173], ["O", 0.1322, 0.6928, 0.5831], ["Ga", 0.5822, 0.2216, 0.6118], ["O", 0.2222, 0.1682, 0.5755], ["Ga", 0.9424, 0.4514, 0.9236], ["O", 0.3768, 0.3861, 0.6894], ["O", 0.5265, 0.1502, 0.7916], ["O", 0.0707, 0.5567, 0.9014], ["O", 0.2782, 0.3173, 0.4479], ["Ga", 0.4765, 0.7866, 0.5993], ["Ga", 0.6054, 0.1425, 0.7401], ["O", 0.6768, 0.5233, 0.5857], ["O", 0.4434, 0.9775, 0.5224], ["O", 0.9574, 0.7829, 0.964], ["Ga", 0.9363, 0.9122, 0.9325], ["O", 0.5336, 0.7677, 0.9434], ["O", 0.1298, 0.6244, 0.4264], ["O", 0.8707, 0.6802, 0.8297], ["O", 0.32, 0.5114, 0.8639], ["O", 0.0876, 0.9547, 0.9073], ["O", 0.7274, 0.0239, 0.5094], ["O", 0.1013, 0.1272, 0.9778], ["O", 0.4136, 0.6229, 0.5917], ["Ga", 0.7463, 0.5704, 0.6405], ["O", 0.4534, 0.3397, 0.6095], ["Ga", 0.3017, 0.3197, 0.6418], ["Ga", 0.1025, 0.129, 0.5337], ["Ga", 0.8143, 0.1739, 0.5069], ["O", 0.9384, 0.1036, 0.5465], ["O", 0.6301, 0.6302, 0.4264], ["Ga", 0.3632, 0.1109, 0.5465], ["O", 0.424, 0.9547, 0.439], ["O", 0.4536, 0.2539, 0.9573], ["O", 0.6329, 0.1267, 0.9867], ["Ga", 0.4596, 0.5701, 0.7865], ["Ga", 0.5999, 0.9873, 0.5477], ["O", 0.7544, 0.0565, 0.7492], ["Ga", 0.646, 0.6913, 0.7263], ["O", 0.8355, 0.4868, 0.76], ["Ga", 0.2363, 0.3324, 0.5545], ["O", 0.6125, 0.1195, 0.4248], ["O", 0.8878, 0.1427, 0.6478], ["O", 0.6343, 0.9246, 0.8282], ["O", 0.8348, 0.3358, 0.5246], ["Ga", 0.1856, 0.807, 0.6222], ["O", 0.5092, 0.2611, 0.8713], ["O", 0.1211, 0.133, 0.4283], ["O", 0.8393, 0.8892, 0.8862], ["O", 0.8099, 0.5115, 0.9509], ["O", 0.2929, 0.1867, 0.7413], ["Ga", 0.7477, 0.9234, 0.7862], ["Ga", 0.3471, 0.1214, 0.7913], ["Ga", 0.206, 0.0922, 0.7035], ["O", 0.3026, 0.2721, 0.8195], ["O", 0.7554, 0.1389, 0.866], ["Ga", 0.8455, 0.107, 0.595], ["Ga", 0.8177, 0.2959, 0.6626], ["Ga", 0.6266, 0.2021, 0.8353], ["O", 0.3821, 0.2757, 0.527], ["O", 0.2587, 0.7862, 0.4661], ["Ga", 0.4463, 0.1591, 0.9125], ["O", 0.9704, 0.4737, 0.4584], ["O", 0.1775, 0.0687, 0.8101], ["Ga", 0.4089, 0.3814, 0.8486], ["Ga", 0.2464, 0.5688, 0.9106], ["O", 0.1228, 0.6213, 0.9892], ["O", 0.7366, 0.2423, 0.5862], ["O", 0.9806, 0.7413, 0.7294], ["O", 0.259, 0.9299, 0.7087], ["O", 0.0662, 0.821, 0.6606], ["Ga", 0.3278, 0.9299, 0.4827], ["Ga", 0.196, 0.8353, 0.8823], ["Ga", 0.1238, 0.8266, 0.7163], ["O", 0.0972, 0.2994, 0.5214], ["O", 0.3211, 0.488, 0.7681], ["O", 0.9057, 0.4289, 0.867], ["O", 0.391, 0.9568, 0.782], ["Ga", 0.6781, 0.4196, 0.7785], ["O", 0.0444, 0.5657, 0.7946], ["O", 0.3325, 0.8649, 0.6113], ["O", 0.0258, 0.1974, 0.8723], ["Ga", 0.7414, 0.8175, 0.5899], ["O", 0.9411, 0.5196, 0.5535], ["Ga", 0.1718, 0.0867, 0.9306], ["Ga", 0.4715, 0.8762, 0.8254], ["Ga", 0.2574, 0.5734, 0.5738], ["O", 0.1159, 0.4211, 0.7326], ["Ga", 0.6223, 0.9191, 0.6786], ["Ga", 0.365, 0.3944, 0.4866], ["Ga", 0.7075, 0.0022, 0.8963], ["Ga", 0.5502, 0.4028, 0.6944], ["O", 0.7724, 0.6561, 0.6889], ["O", 0.8734, 0.8069, 0.5446], ["O", 0.3053, 0.9915, 0.9511], ["O", 0.5096, 0.099, 0.5825], ["O", 0.2667, 0.4889, 0.5256], ["O", 0.5951, 0.8131, 0.5577], ["Ga", 0.8895, 0.2663, 0.8466], ["O", 0.5805, 0.5346, 0.659], ["Ga", 0.4151, 0.8665, 0.9246]]}, "structure_after_r2scan": {"lattice_angstrom": [[10.88, 0.0, 0.0], [0.0, 10.88, 0.0], [0.0, 0.0, 32.762]], "sites_fractional": [["Si", 0.0083, 0.027, 0.4221], ["Si", 0.2141, 0.2371, 0.4132], ["Si", 0.0184, 0.5234, 0.4179], ["Si", 0.2213, 0.7374, 0.4228], ["Si", 0.502, 0.0232, 0.4079], ["Si", 0.7218, 0.2097, 0.4146], ["Si", 0.5215, 0.5257, 0.4186], ["Si", 0.7263, 0.7352, 0.4155], ["Si", 0.1121, 0.3794, 0.3723], ["Si", 0.3635, 0.1381, 0.3703], ["Si", 0.118, 0.8791, 0.3791], ["Si", 0.3695, 0.6298, 0.3789], ["Si", 0.625, 0.3752, 0.3776], ["Si", 0.871, 0.1174, 0.3731], ["Si", 0.62, 0.8754, 0.3725], ["Si", 0.8733, 0.6277, 0.3755], ["Si", 0.9937, 0.2479, 0.3321], ["Si", 0.2455, 0.9969, 0.3335], ["Si", 0.9995, 0.7528, 0.3342], ["Si", 0.2507, 0.501, 0.3342], ["Si", 0.5007, 0.2564, 0.3325], ["Si", 0.7489, 0.9945, 0.3315], ["Si", 0.4944, 0.7472, 0.3333], ["Si", 0.7512, 0.4976, 0.3341], ["Si", 0.125, 0.125, 0.2906], ["Si", 0.375, 0.375, 0.2906], ["Si", 0.125, 0.625, 0.2906], ["Si", 0.375, 0.875, 0.2906], ["Si", 0.625, 0.125, 0.2906], ["Si", 0.875, 0.375, 0.2906], ["Si", 0.625, 0.625, 0.2906], ["Si", 0.875, 0.875, 0.2906], ["Si", 0.0, 0.0, 0.2491], ["Si", 0.25, 0.25, 0.2491], ["Si", 0.0, 0.5, 0.2491], ["Si", 0.25, 0.75, 0.2491], ["Si", 0.5, 0.0, 0.2491], ["Si", 0.75, 0.25, 0.2491], ["Si", 0.5, 0.5, 0.2491], ["Si", 0.75, 0.75, 0.2491], ["Si", 0.125, 0.375, 0.2075], ["Si", 0.375, 0.125, 0.2075], ["Si", 0.125, 0.875, 0.2075], ["Si", 0.375, 0.625, 0.2075], ["Si", 0.625, 0.375, 0.2075], ["Si", 0.875, 0.125, 0.2075], ["Si", 0.625, 0.875, 0.2075], ["Si", 0.875, 0.625, 0.2075], ["Si", 0.0, 0.25, 0.166], ["Si", 0.25, 0.0, 0.166], ["Si", 0.0, 0.75, 0.166], ["Si", 0.25, 0.5, 0.166], ["Si", 0.5, 0.25, 0.166], ["Si", 0.75, 0.0, 0.166], ["Si", 0.5, 0.75, 0.166], ["Si", 0.75, 0.5, 0.166], ["Si", 0.125, 0.125, 0.1245], ["Si", 0.375, 0.375, 0.1245], ["Si", 0.125, 0.625, 0.1245], ["Si", 0.375, 0.875, 0.1245], ["Si", 0.625, 0.125, 0.1245], ["Si", 0.875, 0.375, 0.1245], ["Si", 0.625, 0.625, 0.1245], ["Si", 0.875, 0.875, 0.1245], ["Si", 0.0012, 0.0011, 0.0816], ["Si", 0.2532, 0.247, 0.0829], ["Si", 0.0042, 0.4927, 0.0834], ["Si", 0.2555, 0.745, 0.0828], ["Si", 0.5089, 0.9925, 0.0834], ["Si", 0.7496, 0.2526, 0.0815], ["Si", 0.5031, 0.4945, 0.0815], ["Si", 0.7552, 0.7482, 0.0835], ["Si", 0.1324, 0.3724, 0.0407], ["Si", 0.3817, 0.1191, 0.0441], ["Si", 0.13, 0.8732, 0.0417], ["Si", 0.3836, 0.6223, 0.0399], ["Si", 0.6286, 0.3765, 0.0366], ["Si", 0.8809, 0.1342, 0.0399], ["Si", 0.6378, 0.8714, 0.0398], ["Si", 0.8769, 0.618, 0.044], ["Si", 0.02, 0.2432, 0.9967], ["Si", 0.2999, 0.9557, 0.006], ["Si", 0.0186, 0.7257, 0.0051], ["Si", 0.2308, 0.5232, 0.0004], ["Si", 0.5168, 0.222, 0.0007], ["Si", 0.7356, 0.0284, 0.0006], ["Si", 0.5203, 0.7405, 0.9965], ["Si", 0.7377, 0.5296, 0.9967], ["O", 0.5234, 0.0086, 0.909], ["O", 0.2121, 0.6927, 0.7342], ["O", 0.2564, 0.1525, 0.8983], ["O", 0.5504, 0.5368, 0.7417], ["O", 0.5812, 0.8039, 0.6341], ["O", 0.7674, 0.9157, 0.6858], ["O", 0.4995, 0.8011, 0.7144], ["O", 0.98, 0.3113, 0.9551], ["O", 0.7878, 0.9993, 0.9525], ["O", 0.949, 0.9948, 0.4675], ["Ga", 0.1457, 0.5493, 0.7586], ["Ga", 0.9087, 0.8266, 0.8439], ["O", 0.7135, 0.9774, 0.5926], ["O", 0.3422, 0.8853, 0.8674], ["Ga", 0.9233, 0.3511, 0.7514], ["Ga", 0.1502, 0.1839, 0.853], ["O", 0.619, 0.2762, 0.6611], ["O", 0.5238, 0.0559, 0.6942], ["Ga", 0.9381, 0.6741, 0.5688], ["Ga", 0.2318, 0.33, 0.7217], ["Ga", 0.961, 0.4073, 0.5097], ["O", 0.8286, 0.4286, 0.6331], ["O", 0.2576, 0.7299, 0.9181], ["O", 0.2024, 0.4306, 0.6018], ["O", 0.7222, 0.7508, 0.764], ["O", 0.4059, 0.7189, 0.7893], ["O", 0.7131, 0.2985, 0.8139], ["O", 0.8401, 0.2545, 0.7138], ["Ga", 0.8636, 0.7727, 0.6821], ["O", 0.5049, 0.4465, 0.8136], ["O", 0.8848, 0.942, 0.8028], ["Ga", 0.8654, 0.6407, 0.7739], ["Ga", 0.4928, 0.4926, 0.6051], ["O", 0.1715, 0.215, 0.6714], ["Ga", 0.8352, 0.8936, 0.4948], ["Ga", 0.9779, 0.5645, 0.8507], ["O", 0.0631, 0.7636, 0.8494], ["O", 0.2717, 0.4756, 0.9557], ["O", 0.2167, 0.0435, 0.5179], ["Ga", 0.7843, 0.4031, 0.5744], ["O", 0.6298, 0.6293, 0.9914], ["O", 0.0037, 0.0471, 0.7284], ["O", 0.4783, 0.4794, 0.4633], ["O", 0.3995, 0.8481, 0.0066], ["O", 0.7831, 0.7898, 0.4565], ["O", 0.8037, 0.2279, 0.4551], ["Ga", 0.8432, 0.0695, 0.7054], ["Ga", 0.9957, 0.069, 0.7866], ["O", 0.9466, 0.2343, 0.7925], ["O", 0.5757, 0.306, 0.7379], ["Ga", 0.344, 0.8198, 0.7422], ["O", 0.819, 0.6938, 0.613], ["O", 0.1052, 0.6976, 0.5777], ["Ga", 0.564, 0.2211, 0.6111], ["O", 0.2257, 0.1874, 0.5837], ["Ga", 0.9296, 0.4389, 0.9244], ["O", 0.3505, 0.3689, 0.6828], ["O", 0.4968, 0.1385, 0.7926], ["O", 0.0527, 0.5476, 0.9017], ["O", 0.2629, 0.3186, 0.4501], ["Ga", 0.4484, 0.7866, 0.5975], ["Ga", 0.5732, 0.1348, 0.7406], ["O", 0.6512, 0.5099, 0.5843], ["O", 0.4417, 0.9993, 0.5171], ["O", 0.9461, 0.7764, 0.9653], ["Ga", 0.921, 0.9032, 0.9331], ["O", 0.5154, 0.7672, 0.9464], ["O", 0.1247, 0.6234, 0.4301], ["O", 0.8498, 0.671, 0.8306], ["O", 0.2934, 0.498, 0.8637], ["O", 0.0749, 0.9474, 0.9105], ["O", 0.7193, 0.0202, 0.5101], ["O", 0.1018, 0.1227, 0.9829], ["O", 0.3922, 0.6202, 0.5901], ["Ga", 0.7205, 0.5648, 0.6388], ["O", 0.4338, 0.3335, 0.6071], ["Ga", 0.2707, 0.2994, 0.6332], ["Ga", 0.0923, 0.122, 0.5452], ["Ga", 0.8116, 0.1643, 0.5058], ["O", 0.925, 0.1003, 0.55], ["O", 0.6253, 0.6304, 0.4275], ["Ga", 0.3586, 0.1223, 0.5465], ["O", 0.4092, 0.955, 0.438], ["O", 0.4436, 0.2474, 0.9585], ["O", 0.6259, 0.1235, 0.9883], ["Ga", 0.4211, 0.5537, 0.7809], ["Ga", 0.587, 0.9859, 0.5467], ["O", 0.7241, 0.0532, 0.7509], ["Ga", 0.618, 0.6824, 0.7251], ["O", 0.8048, 0.4783, 0.7618], ["Ga", 0.22, 0.344, 0.5519], ["O", 0.6065, 0.1179, 0.4266], ["O", 0.8635, 0.1329, 0.6496], ["O", 0.6044, 0.9099, 0.8254], ["O", 0.8181, 0.3252, 0.5251], ["Ga", 0.1376, 0.8757, 0.5992], ["O", 0.4875, 0.2551, 0.8718], ["O", 0.1174, 0.1306, 0.43], ["O", 0.8199, 0.8838, 0.8877], ["O", 0.8016, 0.4982, 0.9535], ["O", 0.2562, 0.1724, 0.7424], ["Ga", 0.7194, 0.9127, 0.7845], ["Ga", 0.3157, 0.1114, 0.7912], ["Ga", 0.1659, 0.0779, 0.7051], ["O", 0.2774, 0.2551, 0.8229], ["O", 0.7311, 0.1325, 0.8666], ["Ga", 0.8273, 0.096, 0.5964], ["Ga", 0.7913, 0.2877, 0.6611], ["Ga", 0.6002, 0.1901, 0.8354], ["O", 0.3665, 0.2845, 0.5265], ["O", 0.2475, 0.7933, 0.4684], ["Ga", 0.4291, 0.1546, 0.9134], ["O", 0.9637, 0.4679, 0.4596], ["O", 0.1461, 0.0576, 0.8123], ["Ga", 0.3843, 0.371, 0.8474], ["Ga", 0.2279, 0.5611, 0.9106], ["O", 0.1193, 0.6225, 0.9909], ["O", 0.7232, 0.237, 0.5894], ["O", 0.9519, 0.7294, 0.7327], ["O", 0.2197, 0.9169, 0.7094], ["O", 0.0168, 0.8054, 0.6603], ["Ga", 0.3185, 0.937, 0.4839], ["Ga", 0.1775, 0.829, 0.882], ["Ga", 0.0989, 0.7922, 0.7083], ["O", 0.0777, 0.2897, 0.5263], ["O", 0.2898, 0.4623, 0.7618], ["O", 0.8848, 0.4202, 0.8684], ["O", 0.358, 0.9456, 0.7809], ["Ga", 0.6453, 0.4107, 0.7779], ["O", 0.0224, 0.5527, 0.7954], ["O", 0.3053, 0.8613, 0.6052], ["O", 0.9969, 0.1885, 0.8719], ["Ga", 0.7162, 0.8089, 0.5877], ["O", 0.9183, 0.5127, 0.5538], ["Ga", 0.1635, 0.0714, 0.9359], ["Ga", 0.4437, 0.8618, 0.8219], ["Ga", 0.2308, 0.5836, 0.5737], ["O", 0.0764, 0.4096, 0.73], ["Ga", 0.5884, 0.9111, 0.678], ["Ga", 0.351, 0.4051, 0.4862], ["Ga", 0.6933, 0.0014, 0.9002], ["Ga", 0.519, 0.3913, 0.6924], ["O", 0.7441, 0.6511, 0.6876], ["O", 0.8505, 0.8016, 0.5433], ["O", 0.299, 0.9769, 0.9542], ["O", 0.496, 0.0964, 0.5825], ["O", 0.2478, 0.4969, 0.524], ["O", 0.5701, 0.8138, 0.5563], ["Ga", 0.8625, 0.2608, 0.8461], ["O", 0.5561, 0.5233, 0.6575], ["Ga", 0.4011, 0.8595, 0.9228]]}, "definitions": "The barrier for holes is the channel's valence edge less the insulator's, and that for electrons is the insulator's conduction edge less the channel's. By our own rule, the glass's valence edge passes over one filled level for every 20 anions, which in oxides usually puts it 0.2 to 0.7 eV under the highest, and with nitrogen can put it further. Its conduction edge passes over up to as many empty levels that are spread over fewer than ten atoms.", "notes_on_the_results": {"why_null": "Most of this design's stacks have no gap, so charge can cross their interfaces and pin the line-up. The mean barriers are left null, as are those of each stack with no gap."}, "run_times": ["r²SCAN and HSE06 on the channel's crystal in our DFT code (8 atoms): 26 s on 16 vCPUs (Intel Xeon).", "melt, quench and vibrations of the glass with PET-MAD, 6 runs (125 atoms): 2,142 to 2,286 s each on 4 vCPUs (AMD EPYC).", "r²SCAN relaxation of the glass in our DFT code, 6 runs (125 atoms): 135 to 645 s each on 16 vCPUs (AMD EPYC, Intel Xeon).", "levels of the glass in our DFT code, once with HSE06 and twice with dielectric-dependent PBE0, 6 runs (125 atoms): 434 to 827 s each on 16 vCPUs (AMD EPYC).", "melt and quench of the insulator on the channel with PET-MAD, 10 runs (239 atoms): 600 to 1,430 s each on 16 vCPUs (AMD EPYC, Intel Xeon).", "r²SCAN relaxation of the stack in our DFT code, 10 runs (239 atoms): 125 to 309 s each on 16 vCPUs (AMD EPYC, Intel Xeon)."]}